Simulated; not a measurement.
{"formula": "UNi5", "space_group": "F-43m", "property": "orbital make-up of the electronic states", "method": {"name": "r²SCAN, with Löwdin's projections of the states", "program": "our DFT code", "known_error": "In our tests on 61 crystals, our DFT code and VASP agreed within 0.05 eV on a centre and 1 point on a share nine times in ten, but another choice of orbitals often changes a share by 10 to 60% of itself, and typically moves a centre by 0.1 eV, or by 0.3 for an early metal's d and 0.7 for a metal's p."}, "notes": ["Our DFT code projects the states on free atoms' orbitals, made orthogonal by Löwdin's method, and our own script averages over energy, so counts and shares are approximate.", "A shell's centre is the mean energy of the middle 80% of its filled states, over all its element's atoms, and its marks are the means around their 10% and 90% points. Its count includes its share of the bonds, so a formally empty shell has one too.", "Energies are from the Fermi level, and states are counted down to −12 eV, or −17 for U 6d. A shell may have gaps between its marks, so its centre is a mean and needn't be a level. Weight in a distant band can pull a mark far out, and the centre too.", "In reality the 5f states of U are much changed by spin–orbit coupling and by correlation, which are left out, so their figures are only a rough guide.", "Densities of states are of both spins, and are converged to about 5%, except beside narrow peaks and in dips. Those at the Fermi level are averaged over about 0.1 eV, so beside a steep edge they take in its tail.", "The rest of the states lies in shells that aren't named, such as most elements' outer s, or in no orbital, as between the atoms. Most metals' empty p shells aren't projected on, so their neighbours' counts and shares take in part of that weight.", "The d shell of U is wide enough to take in part of the neighbours' states, so its weight in the filled states and at the Fermi level can be too high.", "The remaining notes are on the crystal's structure and ground state.", "A real form can lie above another if it is made at high pressure or temperature. DFT can also misrank two forms, as r²SCAN puts rutile above anatase, and hcp Co above bcc.", "A partly filled 5f shell has several states in r²SCAN, and a calculation can end in one that is up to 0.1 eV per atom above the lowest, with another gap and another ranking of the magnetic orders. In our tests, r²SCAN's volumes for metals with moments on uranium ran from 4% too small to 7% too large.", "DFT can miss strong correlation in the 5f bands of uranium, so the real states at the Fermi level may be quite different.", "r²SCAN can give a metal moments that are too large, or that the real one lacks, and can choose the wrong order."], "caution": "The crystal's structure or ground state is in some doubt; see the notes after the results.", "values": {"filled_shells": {"U 6d": {"electrons_per_atom": 3.8, "centre_eV": -3.41, "lower_mark_eV": -5.4, "upper_mark_eV": -0.9}, "U 5f": {"electrons_per_atom": 2.8, "centre_eV": -1.6, "lower_mark_eV": -3.4, "upper_mark_eV": -0.4}, "Ni 3d": {"electrons_per_atom": 8.8, "centre_eV": -2.19, "lower_mark_eV": -4.0, "upper_mark_eV": -0.8}}, "states_at_the_fermi_level_per_eV_per_atom": 0.6, "mean_states_per_eV_per_atom_in_ranges_from_the_fermi_level": {"−1.5 to 0 eV": 1.95, "−0.3 to 0 eV": 0.33, "0 to 0.3 eV": 1.08, "0 to 1.5 eV": 1.69}, "shares_at_the_fermi_level_percent": {"Ni 3d": 49, "U 5f": 39, "U 6d": 6, "the rest": 6}, "states_at_the_fermi_level_per_eV_per_atom_of_its_element": {"U 6d": 0.22, "U 5f": 1.39, "Ni 3d": 0.35}}, "structure": {"cell": {"a": 6.705}, "sites": [["U", "4a", 0, 0, 0], ["Ni", "4c", 0.25, 0.25, 0.25], ["Ni", "16e", 0.6241, 0.6241, 0.6241]], "relaxed_in": "r²SCAN", "starting_structure": "a calculated one from the Materials Project"}, "ground_state": {"method": "r²SCAN", "program": "our DFT code", "energy_above_hull_meV_per_atom": 6, "magnetic_order": "ferrimagnetic"}, "notes_on_the_results": {"notes": ["Within 1.5 eV of the Fermi level the density of states, per eV and atom and averaged over about 0.1 eV, is highest (3.35) at −1.15 eV. It stays above half of that from −2.03 to −0.68 eV, which reaches beyond those 1.5 eV. Within 1.5 eV of the Fermi level it is lowest (0.30) at −0.15 eV.", "The remaining notes are on the crystal's structure and ground state.", "The crystal lies 6 meV per atom above another structure of this formula, one built by analogy with a form of NpNi₅, in space group P6/mmm.", "The ground state's moments on uranium are the spins alone, without the orbital moments that spin–orbit coupling brings. The real moments on uranium, and their order, may be quite different, and in many such metals they vanish.", "Spin–orbit coupling takes the ground state's largest spin moment from 0.75 to 0.46 μB."]}, "run_times": {"this_property": ["Our DFT code, r²SCAN single point with density of states (6 atoms, 9×9×9 k-mesh, 17×17×17 k-mesh for the density of states, spin-polarised): 1.8 min on 4 vCPUs (AMD EPYC)."]}}